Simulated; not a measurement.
{"formula": "C26H38N4O8P2", "space_group": "P-1", "property": "electric field gradients and quadrupole couplings", "method": {"name": "r²SCAN+rVV10", "program": "dft", "known_error": "In our tests on 74 crystals, 83 quadrupole couplings of various elements lay typically 10% from the measured ones, and within 25% four times in five, though small ones can be far off."}, "notes": ["The gradients are for atoms at rest. Vzz is the tensor's principal value of largest size. A coupling is the size of eQVzz/h, for the isotope's tabulated quadrupole moment Q (Stone, IAEA, INDC(NDS)-0833, 2021). A site's number counts its element's sites in the structure's order.", "Our tests had no ²H, and no ¹⁴N in a molecule. Where water or a CH₃, NH₃ or NH₄ group turns, a measured coupling is an average, and can be far smaller.", "The remaining notes are on the crystal's structure and ground state.", "In a crystal of molecules, the gap in r²SCAN+rVV10 was typically 35 to 45% narrower than by G₀W₀ in our tests."], "caution": "Some of these results are doubtful; see the notes after them.", "values": {"sites": {"C1": {"Vzz_1e21_V_per_m2": 2.58, "asymmetry": 0.59}, "C2": {"Vzz_1e21_V_per_m2": 2.58, "asymmetry": 0.15}, "C3": {"Vzz_1e21_V_per_m2": 0.6, "asymmetry": 0.56}, "C4": {"Vzz_1e21_V_per_m2": 2.82, "asymmetry": 0.09}, "C5": {"Vzz_1e21_V_per_m2": -3.52, "asymmetry": 0.78}, "C6": {"Vzz_1e21_V_per_m2": 2.8, "asymmetry": 0.23}, "C7": {"Vzz_1e21_V_per_m2": 1.78, "asymmetry": 0.53}, "C8": {"Vzz_1e21_V_per_m2": 2.87, "asymmetry": 0.8}, "C9": {"Vzz_1e21_V_per_m2": -3.22, "asymmetry": 0.81}, "C10": {"Vzz_1e21_V_per_m2": 1.77, "asymmetry": 0.45}, "C11": {"Vzz_1e21_V_per_m2": 3.37, "asymmetry": 0.27}, "C12": {"Vzz_1e21_V_per_m2": 3.55, "asymmetry": 0.21}, "C13": {"Vzz_1e21_V_per_m2": 3.0, "asymmetry": 0.22}, "H1": {"Vzz_1e21_V_per_m2": 2.72, "asymmetry": 0.03, "isotope": "2H", "quadrupole_coupling_size_MHz": 0.188, "highest_NQR_line_MHz": 0.142}, "H2": {"Vzz_1e21_V_per_m2": 3.75, "asymmetry": 0.11, "isotope": "2H", "quadrupole_coupling_size_MHz": 0.259, "highest_NQR_line_MHz": 0.202}, "H3": {"Vzz_1e21_V_per_m2": 2.7, "asymmetry": 0.07, "isotope": "2H", "quadrupole_coupling_size_MHz": 0.187, "highest_NQR_line_MHz": 0.143}, "H4": {"Vzz_1e21_V_per_m2": 2.76, "asymmetry": 0.03, "isotope": "2H", "quadrupole_coupling_size_MHz": 0.191, "highest_NQR_line_MHz": 0.145}, "H5": {"Vzz_1e21_V_per_m2": 2.71, "asymmetry": 0.06, "isotope": "2H", "quadrupole_coupling_size_MHz": 0.187, "highest_NQR_line_MHz": 0.143}, "H6": {"Vzz_1e21_V_per_m2": 2.47, "asymmetry": 0.08, "isotope": "2H", "quadrupole_coupling_size_MHz": 0.171, "highest_NQR_line_MHz": 0.132}, "H7": {"Vzz_1e21_V_per_m2": 2.9, "asymmetry": 0.07, "isotope": "2H", "quadrupole_coupling_size_MHz": 0.2, "highest_NQR_line_MHz": 0.154}, "H8": {"Vzz_1e21_V_per_m2": 2.87, "asymmetry": 0.09, "isotope": "2H", "quadrupole_coupling_size_MHz": 0.198, "highest_NQR_line_MHz": 0.153}, "H9": {"Vzz_1e21_V_per_m2": 2.01, "asymmetry": 0.22, "isotope": "2H", "quadrupole_coupling_size_MHz": 0.139, "highest_NQR_line_MHz": 0.111}, "H10": {"Vzz_1e21_V_per_m2": 2.74, "asymmetry": 0.07, "isotope": "2H", "quadrupole_coupling_size_MHz": 0.189, "highest_NQR_line_MHz": 0.145}, "H11": {"Vzz_1e21_V_per_m2": 2.72, "asymmetry": 0.08, "isotope": "2H", "quadrupole_coupling_size_MHz": 0.188, "highest_NQR_line_MHz": 0.145}, "H12": {"Vzz_1e21_V_per_m2": 2.66, "asymmetry": 0.1, "isotope": "2H", "quadrupole_coupling_size_MHz": 0.184, "highest_NQR_line_MHz": 0.142}, "H13": {"Vzz_1e21_V_per_m2": 2.87, "asymmetry": 0.09, "isotope": "2H", "quadrupole_coupling_size_MHz": 0.198, "highest_NQR_line_MHz": 0.153}, "H14": {"Vzz_1e21_V_per_m2": 3.66, "asymmetry": 0.12, "isotope": "2H", "quadrupole_coupling_size_MHz": 0.253, "highest_NQR_line_MHz": 0.197}, "H15": {"Vzz_1e21_V_per_m2": 2.88, "asymmetry": 0.07, "isotope": "2H", "quadrupole_coupling_size_MHz": 0.199, "highest_NQR_line_MHz": 0.153}, "H16": {"Vzz_1e21_V_per_m2": 2.72, "asymmetry": 0.07, "isotope": "2H", "quadrupole_coupling_size_MHz": 0.188, "highest_NQR_line_MHz": 0.144}, "H17": {"Vzz_1e21_V_per_m2": 2.92, "asymmetry": 0.06, "isotope": "2H", "quadrupole_coupling_size_MHz": 0.202, "highest_NQR_line_MHz": 0.154}, "H18": {"Vzz_1e21_V_per_m2": 2.7, "asymmetry": 0.06, "isotope": "2H", "quadrupole_coupling_size_MHz": 0.186, "highest_NQR_line_MHz": 0.143}, "H19": {"Vzz_1e21_V_per_m2": 2.14, "asymmetry": 0.12, "isotope": "2H", "quadrupole_coupling_size_MHz": 0.148, "highest_NQR_line_MHz": 0.116}, "P": {"Vzz_1e21_V_per_m2": 4.32, "asymmetry": 0.41}, "O1": {"Vzz_1e21_V_per_m2": -13.9, "asymmetry": 0.87, "isotope": "17O", "quadrupole_coupling_size_MHz": 8.6, "highest_NQR_line_MHz": 2.33}, "O2": {"Vzz_1e21_V_per_m2": 7.96, "asymmetry": 0.23, "isotope": "17O", "quadrupole_coupling_size_MHz": 4.93, "highest_NQR_line_MHz": 1.46}, "O3": {"Vzz_1e21_V_per_m2": 10.5, "asymmetry": 0.83, "isotope": "17O", "quadrupole_coupling_size_MHz": 6.53, "highest_NQR_line_MHz": 1.78}, "O4": {"Vzz_1e21_V_per_m2": 7.76, "asymmetry": 0.31, "isotope": "17O", "quadrupole_coupling_size_MHz": 4.8, "highest_NQR_line_MHz": 1.42}, "N1": {"Vzz_1e21_V_per_m2": 3.06, "asymmetry": 0.47, "Vzz_axis": "at 90° to the line to its nearest atom, an H", "isotope": "14N", "quadrupole_coupling_size_MHz": 1.51, "highest_NQR_line_MHz": 1.31}, "N2": {"Vzz_1e21_V_per_m2": -8.54, "asymmetry": 0.03, "Vzz_axis": "at 90° to its shortest bond (to C)", "isotope": "14N", "quadrupole_coupling_size_MHz": 4.22, "highest_NQR_line_MHz": 3.2}}}, "structure": {"cell": {"a": 6.938, "b": 9.92, "c": 10.387, "alpha": 99.57, "beta": 95.45, "gamma": 108.42}, "sites": [["C", "2i", 0.0033, 0.3082, 0.4766], ["C", "2i", 0.06, 0.5689, 0.4877], ["C", "2i", 0.106, 0.8365, 0.4927], ["C", "2i", 0.1753, 0.3233, 0.4161], ["C", "2i", 0.2265, 0.3048, 0.9863], ["C", "2i", 0.2367, 0.5784, 0.4272], ["C", "2i", 0.2356, 0.4432, 0.0375], ["C", "2i", 0.2564, 0.5469, 0.9556], ["C", "2i", 0.262, 0.3594, 0.7768], ["C", "2i", 0.268, 0.4986, 0.8206], ["C", "2i", 0.2584, 0.7304, 0.1419], ["C", "2i", 0.2741, 0.785, 0.9154], ["C", "2i", 0.2911, 0.4576, 0.3912], ["H", "2i", -0.0071, 0.8887, 0.4716], ["H", "2i", 0.0633, 0.0507, 0.2024], ["H", "2i", 0.1265, 0.6564, 0.1732], ["H", "2i", 0.1817, 0.8276, 0.4055], ["H", "2i", 0.1479, 0.7397, 0.8321], ["H", "2i", 0.2087, 0.2217, 0.0452], ["H", "2i", 0.2255, 0.2308, 0.3909], ["H", "2i", 0.2253, 0.471, 0.1411], ["H", "2i", 0.2312, 0.1573, 0.8184], ["H", "2i", 0.2743, 0.3179, 0.6759], ["H", "2i", 0.2595, 0.8835, 0.9706], ["H", "2i", 0.2452, 0.838, 0.157], ["H", "2i", 0.2838, 0.5705, 0.7516], ["H", "2i", 0.2966, 0.0701, 0.2328], ["H", "2i", 0.3328, 0.6821, 0.412], ["H", "2i", 0.3978, 0.7353, 0.204], ["H", "2i", 0.4282, 0.4658, 0.3465], ["H", "2i", 0.4193, 0.8129, 0.8762], ["H", "2i", 0.4238, 0.1035, 0.4869], ["P", "2i", 0.2995, 0.964, 0.626], ["O", "2i", 0.1859, 0.0573, 0.1617], ["O", "2i", 0.2038, 0.9925, 0.7472], ["O", "2i", 0.3619, 0.1108, 0.5719], ["O", "2i", 0.4818, 0.9116, 0.6416], ["N", "2i", 0.2405, 0.2645, 0.8578], ["N", "2i", 0.2646, 0.6829, 1.0028]], "relaxed_in": "r²SCAN+rVV10", "starting_structure": "a measured one from the Crystallography Open Database"}, "ground_state": {"method": "r²SCAN+rVV10", "program": "dft", "energy_above_hull_meV_per_atom": 147, "magnetic_order": "none"}, "notes_on_the_results": {"notes": ["By Löwdin's projections, N1's p orbital along the axis of Vzz holds 1.18 electrons, and the two across it 1.39 each on average; N2's p orbital along the axis of Vzz holds 1.55 electrons, and the two across it 1.17 each on average. These counts move charge from anions to cations, so they compare only between sites with like neighbours, and to about 0.03 electron. In our tests such counts followed large changes of a gradient, but not always those of about 10%.", "Where the asymmetry is near 1, Vzz's sign and axis say little."]}, "run_times": {"this_property": ["r²SCAN+rVV10 single point with electric field gradients (78 atoms, 72 k-points): 29 s on 16 vCPUs (AMD EPYC).", "r²SCAN+rVV10 single point (78 atoms, 72 k-points): 74 s on 16 vCPUs (Intel Xeon).", "Together these used 27 vCPU-minutes."]}}